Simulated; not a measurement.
{"formula": "Na2ZnB6O11", "space_group": "C2/c", "property": "infrared spectrum", "method": {"name": "r²SCAN, from the harmonic vibrations at Γ and the Born charges", "program": "dft", "known_error": "In our tests of r²SCAN on 200 measured infrared and Raman lines of 41 crystals, half of the frequencies were within 1.6% and nine in ten within 7%, soft ones worst, but no intensity was compared with a measurement."}, "notes": ["By symmetry, the optical modes are 29Ag + 31Bg, seen in Raman spectra alone; and 28Au + 29Bu, seen in infrared spectra alone.", "Only a few kinds of bond are examined in naming a mode's motion, so it may also stretch others.", "The lines are at their harmonic, transverse frequencies. Stability away from Γ wasn't calculated. Intensities are areas, averaged over directions and for a mole of the formula as it's written. A relative one has the largest as 100, and is null where symmetry forbids the line. Brackets give the direction of the field that is absorbed. Only the main shares of the kinetic energy are given.", "The remaining notes are on the crystal's structure and ground state.", "The gap in r²SCAN is typically 20 to 30% too narrow, by our tests."], "caution": "Some of these results are doubtful; see the notes after them.", "values": {"infrared_active_lines": 57, "strongest_line_cm-1": 1002, "its_intensity_km_per_mol": 1675, "total_intensity_km_per_mol": 15418, "highest_polar_longitudinal_frequency_cm-1": 1545, "lines": [{"frequency_cm-1": 41, "symmetry": "Bu (⊥ b)", "relative_intensity": 2, "raman_active": false, "kinetic_energy": "Zn 58%, O 34%"}, {"frequency_cm-1": 45, "symmetry": "Bg", "relative_intensity": null, "raman_active": true, "kinetic_energy": "Zn 76%, O 19%"}, {"frequency_cm-1": 72, "symmetry": "Bg", "relative_intensity": null, "raman_active": true, "kinetic_energy": "O 61%, B 21%"}, {"frequency_cm-1": 72, "symmetry": "Ag", "relative_intensity": null, "raman_active": true, "kinetic_energy": "O 56%, Zn 23%, B 15%"}, {"frequency_cm-1": 95, "symmetry": "Au (∥ b)", "relative_intensity": 0, "raman_active": false, "kinetic_energy": "O 64%, Na 23%"}, {"frequency_cm-1": 98, "symmetry": "Bg", "relative_intensity": null, "raman_active": true, "kinetic_energy": "O 52%, Zn 25%, B 20%"}, {"frequency_cm-1": 118, "symmetry": "Bu (⊥ b)", "relative_intensity": 0, "raman_active": false, "kinetic_energy": "Na 58%, O 25%"}, {"frequency_cm-1": 120, "symmetry": "Ag", "relative_intensity": null, "raman_active": true, "kinetic_energy": "O 60%, B 16%, Na 16%"}, {"frequency_cm-1": 121, "symmetry": "Bg", "relative_intensity": null, "raman_active": true, "kinetic_energy": "O 71%"}, {"frequency_cm-1": 125, "symmetry": "Au (∥ b)", "relative_intensity": 2, "raman_active": false, "kinetic_energy": "Na 46%, O 34%"}, {"frequency_cm-1": 136, "symmetry": "Bu (⊥ b)", "relative_intensity": 6, "raman_active": false, "kinetic_energy": "O 44%, Na 40%"}, {"frequency_cm-1": 138, "symmetry": "Au (∥ b)", "relative_intensity": 3, "raman_active": false, "kinetic_energy": "O 49%, Na 33%"}, {"frequency_cm-1": 141, "symmetry": "Bg", "relative_intensity": null, "raman_active": true, "kinetic_energy": "O 66%, Zn 16%"}, {"frequency_cm-1": 142, "symmetry": "Ag", "relative_intensity": null, "raman_active": true, "kinetic_energy": "Na 45%, O 42%"}, {"frequency_cm-1": 148, "symmetry": "Ag", "relative_intensity": null, "raman_active": true, "kinetic_energy": "O 64%, Zn 19%"}, {"frequency_cm-1": 151, "symmetry": "Bu (⊥ b)", "relative_intensity": 2, "raman_active": false, "kinetic_energy": "O 85%"}, {"frequency_cm-1": 157, "symmetry": "Bg", "relative_intensity": null, "raman_active": true, "kinetic_energy": "O 54%, Na 34%"}, {"frequency_cm-1": 159, "symmetry": "Ag", "relative_intensity": null, "raman_active": true, "kinetic_energy": "Na 68%, O 26%"}, {"frequency_cm-1": 162, "symmetry": "Bu (⊥ b)", "relative_intensity": 1, "raman_active": false, "kinetic_energy": "Na 40%, O 36%, Zn 20%"}, {"frequency_cm-1": 163, "symmetry": "Bg", "relative_intensity": null, "raman_active": true, "kinetic_energy": "Na 73%, O 23%"}, {"frequency_cm-1": 169, "symmetry": "Ag", "relative_intensity": null, "raman_active": true, "kinetic_energy": "Na 56%, O 36%"}, {"frequency_cm-1": 174, "symmetry": "Bg", "relative_intensity": null, "raman_active": true, "kinetic_energy": "Na 66%, O 32%"}, {"frequency_cm-1": 176, "symmetry": "Bu (⊥ b)", "relative_intensity": 2, "raman_active": false, "kinetic_energy": "Na 67%, O 26%"}, {"frequency_cm-1": 180, "symmetry": "Au (∥ b)", "relative_intensity": 0, "raman_active": false, "kinetic_energy": "O 54%, Na 45%"}, {"frequency_cm-1": 182, "symmetry": "Au (∥ b)", "relative_intensity": 4, "raman_active": false, "kinetic_energy": "Na 74%, O 23%"}, {"frequency_cm-1": 193, "symmetry": "Ag", "relative_intensity": null, "raman_active": true, "kinetic_energy": "Na 70%, O 23%"}, {"frequency_cm-1": 195, "symmetry": "Au (∥ b)", "relative_intensity": 0, "raman_active": false, "kinetic_energy": "Na 57%, O 36%"}, {"frequency_cm-1": 200, "symmetry": "Bu (⊥ b)", "relative_intensity": 7, "raman_active": false, "kinetic_energy": "O 49%, Na 38%"}, {"frequency_cm-1": 200, "symmetry": "Bg", "relative_intensity": null, "raman_active": true, "kinetic_energy": "O 38%, Na 37%, Zn 16%"}, {"frequency_cm-1": 207, "symmetry": "Bg", "relative_intensity": null, "raman_active": true, "kinetic_energy": "Na 49%, O 36%"}, {"frequency_cm-1": 212, "symmetry": "Bu (⊥ b)", "relative_intensity": 4, "raman_active": false, "kinetic_energy": "O 62%, Na 20%"}, {"frequency_cm-1": 224, "symmetry": "Ag", "relative_intensity": null, "raman_active": true, "kinetic_energy": "O 58%, Na 20%, B 16%"}, {"frequency_cm-1": 226, "symmetry": "Bg", "relative_intensity": null, "raman_active": true, "kinetic_energy": "O 89%"}, {"frequency_cm-1": 228, "symmetry": "Bu (⊥ b)", "relative_intensity": 3, "raman_active": false, "kinetic_energy": "O 80%"}, {"frequency_cm-1": 243, "symmetry": "Au (∥ b)", "relative_intensity": 5, "raman_active": false, "kinetic_energy": "O 48%, Zn 35%"}, {"frequency_cm-1": 282, "symmetry": "Ag", "relative_intensity": null, "raman_active": true, "kinetic_energy": "O 83%, B 15%"}, {"frequency_cm-1": 283, "symmetry": "Au (∥ b)", "relative_intensity": 0, "raman_active": false, "kinetic_energy": "O 86%"}, {"frequency_cm-1": 286, "symmetry": "Ag", "relative_intensity": null, "raman_active": true, "kinetic_energy": "O 82%"}, {"frequency_cm-1": 290, "symmetry": "Au (∥ b)", "relative_intensity": 0, "raman_active": false, "kinetic_energy": "O 70%, B 21%"}, {"frequency_cm-1": 304, "symmetry": "Au (∥ b)", "relative_intensity": 0, "raman_active": false, "kinetic_energy": "O 84%"}, {"frequency_cm-1": 318, "symmetry": "Bu (⊥ b)", "relative_intensity": 2, "raman_active": false, "kinetic_energy": "O 73%"}, {"frequency_cm-1": 322, "symmetry": "Bg", "relative_intensity": null, "raman_active": true, "kinetic_energy": "O 75%, B 15%"}, {"frequency_cm-1": 323, "symmetry": "Ag", "relative_intensity": null, "raman_active": true, "kinetic_energy": "O 78%"}, {"frequency_cm-1": 384, "symmetry": "Ag", "relative_intensity": null, "raman_active": true, "kinetic_energy": "O 81%"}, {"frequency_cm-1": 388, "symmetry": "Au (∥ b)", "relative_intensity": 0, "raman_active": false, "kinetic_energy": "O 90%"}, {"frequency_cm-1": 397, "symmetry": "Bu (⊥ b)", "relative_intensity": 3, "raman_active": false, "kinetic_energy": "O 82%"}, {"frequency_cm-1": 406, "symmetry": "Bg", "relative_intensity": null, "raman_active": true, "kinetic_energy": "O 80%"}, {"frequency_cm-1": 437, "symmetry": "Bu (⊥ b)", "relative_intensity": 0, "raman_active": false, "kinetic_energy": "O 89%"}, {"frequency_cm-1": 440, "symmetry": "Bg", "relative_intensity": null, "raman_active": true, "kinetic_energy": "O 89%"}, {"frequency_cm-1": 456, "symmetry": "Bg", "relative_intensity": null, "raman_active": true, "kinetic_energy": "O 87%"}, {"frequency_cm-1": 458, "symmetry": "Ag", "relative_intensity": null, "raman_active": true, "kinetic_energy": "O 87%"}, {"frequency_cm-1": 462, "symmetry": "Au (∥ b)", "relative_intensity": 0, "raman_active": false, "kinetic_energy": "O 88%"}, {"frequency_cm-1": 464, "symmetry": "Bu (⊥ b)", "relative_intensity": 0, "raman_active": false, "kinetic_energy": "O 85%"}, {"frequency_cm-1": 523, "symmetry": "Ag", "relative_intensity": null, "raman_active": true, "kinetic_energy": "O 72%, B 27%"}, {"frequency_cm-1": 527, "symmetry": "Au (∥ b)", "relative_intensity": 2, "raman_active": false, "kinetic_energy": "O 71%, B 28%"}, {"frequency_cm-1": 542, "symmetry": "Bg", "relative_intensity": null, "raman_active": true, "kinetic_energy": "O 69%, B 25%"}, {"frequency_cm-1": 542, "symmetry": "Bu (⊥ b)", "relative_intensity": 0, "raman_active": false, "kinetic_energy": "O 69%, B 25%"}, {"frequency_cm-1": 576, "symmetry": "Ag", "relative_intensity": null, "raman_active": true, "kinetic_energy": "O 85%"}, {"frequency_cm-1": 576, "symmetry": "Au (∥ b)", "relative_intensity": 2, "raman_active": false, "kinetic_energy": "O 87%"}, {"frequency_cm-1": 598, "symmetry": "Bu (⊥ b)", "relative_intensity": 5, "raman_active": false, "kinetic_energy": "O 73%, B 25%"}, {"frequency_cm-1": 598, "symmetry": "Bg", "relative_intensity": null, "raman_active": true, "kinetic_energy": "O 71%, B 27%"}, {"frequency_cm-1": 631, "symmetry": "Bu (⊥ b)", "relative_intensity": 0, "raman_active": false, "kinetic_energy": "O 59%, B 39%"}, {"frequency_cm-1": 635, "symmetry": "Au (∥ b)", "relative_intensity": 3, "raman_active": false, "kinetic_energy": "O 75%, B 22%"}, {"frequency_cm-1": 637, "symmetry": "Bg", "relative_intensity": null, "raman_active": true, "kinetic_energy": "O 60%, B 38%"}, {"frequency_cm-1": 644, "symmetry": "Ag", "relative_intensity": null, "raman_active": true, "kinetic_energy": "O 78%, B 22%"}, {"frequency_cm-1": 664, "symmetry": "Ag", "relative_intensity": null, "raman_active": true, "kinetic_energy": "B 85%, O 15%"}, {"frequency_cm-1": 672, "symmetry": "Bg", "relative_intensity": null, "raman_active": true, "kinetic_energy": "B 76%, O 24%"}, {"frequency_cm-1": 674, "symmetry": "Au (∥ b)", "relative_intensity": 0, "raman_active": false, "kinetic_energy": "B 82%, O 18%"}, {"frequency_cm-1": 676, "symmetry": "Bu (⊥ b)", "relative_intensity": 1, "raman_active": false, "kinetic_energy": "B 80%, O 20%"}, {"frequency_cm-1": 688, "symmetry": "Au (∥ b)", "relative_intensity": 7, "raman_active": false, "kinetic_energy": "B 73%, O 27%"}, {"frequency_cm-1": 697, "symmetry": "Bu (⊥ b)", "relative_intensity": 17, "raman_active": false, "kinetic_energy": "B 60%, O 39%"}, {"frequency_cm-1": 711, "symmetry": "Ag", "relative_intensity": null, "raman_active": true, "kinetic_energy": "O 76%, B 23%"}, {"frequency_cm-1": 717, "symmetry": "Au (∥ b)", "relative_intensity": 0, "raman_active": false, "kinetic_energy": "O 83%, B 16%"}, {"frequency_cm-1": 721, "symmetry": "Bg", "relative_intensity": null, "raman_active": true, "kinetic_energy": "B 51%, O 49%"}, {"frequency_cm-1": 724, "symmetry": "Ag", "relative_intensity": null, "raman_active": true, "kinetic_energy": "B 59%, O 41%"}, {"frequency_cm-1": 740, "symmetry": "Bu (⊥ b)", "relative_intensity": 28, "raman_active": false, "kinetic_energy": "O 67%, B 33%"}, {"frequency_cm-1": 743, "symmetry": "Bg", "relative_intensity": null, "raman_active": true, "kinetic_energy": "O 56%, B 43%"}, {"frequency_cm-1": 762, "symmetry": "Au (∥ b)", "relative_intensity": 3, "raman_active": false, "kinetic_energy": "O 90%"}, {"frequency_cm-1": 766, "symmetry": "Bu (⊥ b)", "relative_intensity": 5, "raman_active": false, "kinetic_energy": "O 81%, B 18%"}, {"frequency_cm-1": 766, "symmetry": "Ag", "relative_intensity": null, "raman_active": true, "kinetic_energy": "O 84%, B 15%"}, {"frequency_cm-1": 769, "symmetry": "Bg", "relative_intensity": null, "raman_active": true, "kinetic_energy": "O 78%, B 22%"}, {"frequency_cm-1": 854, "symmetry": "Bu (⊥ b)", "relative_intensity": 20, "raman_active": false, "kinetic_energy": "O 61%, B 39%"}, {"frequency_cm-1": 858, "symmetry": "Bg", "relative_intensity": null, "raman_active": true, "kinetic_energy": "O 63%, B 37%"}, {"frequency_cm-1": 884, "symmetry": "Ag", "relative_intensity": null, "raman_active": true, "kinetic_energy": "O 66%, B 34%"}, {"frequency_cm-1": 896, "symmetry": "Au (∥ b)", "relative_intensity": 0, "raman_active": false, "kinetic_energy": "O 69%, B 31%"}, {"frequency_cm-1": 925, "symmetry": "Ag", "relative_intensity": null, "raman_active": true, "kinetic_energy": "B 61%, O 39%", "motion": "stretches B–O"}, {"frequency_cm-1": 927, "symmetry": "Au (∥ b)", "relative_intensity": 5, "raman_active": false, "kinetic_energy": "B 60%, O 40%", "motion": "stretches B–O"}, {"frequency_cm-1": 933, "symmetry": "Bu (⊥ b)", "relative_intensity": 15, "raman_active": false, "kinetic_energy": "O 53%, B 47%", "motion": "stretches B–O"}, {"frequency_cm-1": 935, "symmetry": "Bg", "relative_intensity": null, "raman_active": true, "kinetic_energy": "O 57%, B 43%", "motion": "stretches B–O"}, {"frequency_cm-1": 957, "symmetry": "Au (∥ b)", "relative_intensity": 91, "raman_active": false, "kinetic_energy": "B 56%, O 44%", "motion": "stretches B–O"}, {"frequency_cm-1": 959, "symmetry": "Ag", "relative_intensity": null, "raman_active": true, "kinetic_energy": "B 56%, O 44%", "motion": "stretches B–O"}, {"frequency_cm-1": 1002, "symmetry": "Bu (⊥ b)", "relative_intensity": 100, "raman_active": false, "kinetic_energy": "O 66%, B 34%", "motion": "stretches B–O"}, {"frequency_cm-1": 1003, "symmetry": "Bg", "relative_intensity": null, "raman_active": true, "kinetic_energy": "O 67%, B 33%", "motion": "stretches B–O"}, {"frequency_cm-1": 1045, "symmetry": "Bu (⊥ b)", "relative_intensity": 75, "raman_active": false, "kinetic_energy": "B 50%, O 50%", "motion": "stretches B–O"}, {"frequency_cm-1": 1063, "symmetry": "Bg", "relative_intensity": null, "raman_active": true, "kinetic_energy": "O 67%, B 32%", "motion": "stretches B–O"}, {"frequency_cm-1": 1072, "symmetry": "Au (∥ b)", "relative_intensity": 6, "raman_active": false, "kinetic_energy": "B 67%, O 33%", "motion": "stretches B–O"}, {"frequency_cm-1": 1073, "symmetry": "Ag", "relative_intensity": null, "raman_active": true, "kinetic_energy": "B 60%, O 40%", "motion": "stretches B–O"}, {"frequency_cm-1": 1085, "symmetry": "Bu (⊥ b)", "relative_intensity": 30, "raman_active": false, "kinetic_energy": "O 70%, B 30%", "motion": "stretches B–O"}, {"frequency_cm-1": 1106, "symmetry": "Bg", "relative_intensity": null, "raman_active": true, "kinetic_energy": "B 55%, O 45%", "motion": "stretches B–O"}, {"frequency_cm-1": 1108, "symmetry": "Au (∥ b)", "relative_intensity": 28, "raman_active": false, "kinetic_energy": "O 69%, B 31%", "motion": "stretches B–O"}, {"frequency_cm-1": 1112, "symmetry": "Ag", "relative_intensity": null, "raman_active": true, "kinetic_energy": "O 66%, B 34%", "motion": "stretches B–O"}, {"frequency_cm-1": 1251, "symmetry": "Ag", "relative_intensity": null, "raman_active": true, "kinetic_energy": "B 64%, O 36%", "motion": "stretches B–O"}, {"frequency_cm-1": 1260, "symmetry": "Au (∥ b)", "relative_intensity": 65, "raman_active": false, "kinetic_energy": "B 66%, O 34%", "motion": "stretches B–O"}, {"frequency_cm-1": 1263, "symmetry": "Bu (⊥ b)", "relative_intensity": 99, "raman_active": false, "kinetic_energy": "B 67%, O 33%", "motion": "stretches B–O"}, {"frequency_cm-1": 1271, "symmetry": "Bg", "relative_intensity": null, "raman_active": true, "kinetic_energy": "B 65%, O 35%", "motion": "stretches B–O"}, {"frequency_cm-1": 1322, "symmetry": "Bu (⊥ b)", "relative_intensity": 84, "raman_active": false, "kinetic_energy": "B 71%, O 29%", "motion": "stretches B–O"}, {"frequency_cm-1": 1339, "symmetry": "Bg", "relative_intensity": null, "raman_active": true, "kinetic_energy": "B 70%, O 30%", "motion": "stretches B–O"}, {"frequency_cm-1": 1361, "symmetry": "Ag", "relative_intensity": null, "raman_active": true, "kinetic_energy": "B 69%, O 31%", "motion": "stretches B–O"}, {"frequency_cm-1": 1378, "symmetry": "Au (∥ b)", "relative_intensity": 8, "raman_active": false, "kinetic_energy": "B 70%, O 30%", "motion": "stretches B–O"}, {"frequency_cm-1": 1401, "symmetry": "Au (∥ b)", "relative_intensity": 52, "raman_active": false, "kinetic_energy": "B 74%, O 26%", "motion": "stretches B–O"}, {"frequency_cm-1": 1406, "symmetry": "Ag", "relative_intensity": null, "raman_active": true, "kinetic_energy": "B 74%, O 26%", "motion": "stretches B–O"}, {"frequency_cm-1": 1421, "symmetry": "Bu (⊥ b)", "relative_intensity": 50, "raman_active": false, "kinetic_energy": "B 73%, O 27%", "motion": "stretches B–O"}, {"frequency_cm-1": 1422, "symmetry": "Bg", "relative_intensity": null, "raman_active": true, "kinetic_energy": "B 73%, O 27%", "motion": "stretches B–O"}, {"frequency_cm-1": 1434, "symmetry": "Ag", "relative_intensity": null, "raman_active": true, "kinetic_energy": "B 75%, O 25%", "motion": "stretches B–O"}, {"frequency_cm-1": 1477, "symmetry": "Bu (⊥ b)", "relative_intensity": 65, "raman_active": false, "kinetic_energy": "B 70%, O 30%", "motion": "stretches B–O"}, {"frequency_cm-1": 1484, "symmetry": "Bg", "relative_intensity": null, "raman_active": true, "kinetic_energy": "B 69%, O 31%", "motion": "stretches B–O"}, {"frequency_cm-1": 1523, "symmetry": "Au (∥ b)", "relative_intensity": 1, "raman_active": false, "kinetic_energy": "B 71%, O 29%", "motion": "stretches B–O"}]}, "structure": {"cell": {"a": 10.679, "b": 7.397, "c": 11.443, "beta": 111.96}, "sites": [["Na", "8f", 0.1441, 0.0874, 0.0352], ["Zn", "4e", 0, 0.3663, 0.25], ["B", "8f", 0.0931, 0.2981, 0.5118], ["B", "8f", 0.1188, 0.2937, 0.7361], ["B", "8f", 0.2356, 0.476, 0.1517], ["O", "4e", 0, 0.6274, 0.25], ["O", "8f", 0.022, 0.2351, 0.3962], ["O", "8f", 0.084, 0.2078, 0.6131], ["O", "8f", 0.1772, 0.4493, 0.5315], ["O", "8f", 0.1863, 0.1711, 0.8413], ["O", "8f", 0.2095, 0.453, 0.7496]], "relaxed_in": "r²SCAN", "starting_structure": "a calculated one from the Materials Project"}, "ground_state": {"method": "r²SCAN", "program": "dft", "energy_above_hull_meV_per_atom": 8, "magnetic_order": "none"}, "notes_on_the_results": {"notes": ["The second strongest line, at 1263 cm⁻¹, is 99% as strong as the strongest, so a small error could make them change places.", "The Born charges, as means over directions and each element's atoms, are 1.13 for Na, 1.96 for Zn, 2.18 for B and −1.57 for O. A line's dipole needn't follow from the mean Born charges, since their principal values run from 1.55 to 2.34 for Zn, from 0.73 to 3.07 for B and from −2.86 to −0.69 for O.", "The remaining notes are on the crystal's structure and ground state.", "The crystal's relaxation began in space group Cc with 40 atoms in the primitive cell, and ended within 0.03 Å of the higher symmetry of space group C2/c."]}, "run_times": {"this_property": ["r²SCAN DFPT Γ-point phonons, permittivity and Born charges with their ground state (40 atoms, 30 k-points, further k-points of its own for the field's response): 97 s on 16 vCPUs (AMD EPYC)."]}}